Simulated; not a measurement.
{"formula": "LaCdB5O10", "space_group": "P2_1/c", "property": "refractive index and optical absorption", "method": {"name": "r²SCAN by independent particles, moved to HSE06's gap, without excitons, local fields, phonons or spin–orbit coupling", "program": "dft", "known_error": "In our tests on 54 crystals with direct gaps over 1.2 eV, it missed the refractive index measured below the gap by 3% on average, while Abbe numbers were about a quarter too high, and absorption near the edge was often only half the measured."}, "notes": ["r²SCAN misplaces the f levels of La, so the transitions from or to them are unreliable.", "The onsets share the error of HSE06's gap. In our tests on 19 crystals other than halides to which it gave over 6 eV, HSE06 missed the measured gap, mostly an edge of absorption, by 0.65 eV on average, and was usually too narrow.", "The remaining notes are on the crystal's structure and ground state.", "The gap in r²SCAN is typically 20 to 30% too narrow, by our tests."], "structure": {"cell": {"a": 8.786, "b": 7.904, "c": 12.904, "beta": 131.67}, "sites": [["La", "4e", 0.0435, 0.1772, 0.234], ["Cd", "4e", 0.485, 0.5903, 0.876], ["B", "4e", 0.0847, 0.6729, 0.6012], ["B", "4e", 0.1478, 0.6032, 0.9996], ["B", "4e", 0.2745, 0.0304, 0.0567], ["B", "4e", 0.3405, 0.5795, 0.257], ["B", "4e", 0.4755, 0.1747, 0.908], ["O", "4e", 0.0242, 0.7301, 0.9823], ["O", "4e", 0.0949, 0.1098, 0.9228], ["O", "4e", 0.1259, 0.5533, 0.8902], ["O", "4e", 0.1989, 0.7149, 0.2272], ["O", "4e", 0.2213, 0.5297, 0.6383], ["O", "4e", 0.2954, 0.535, 0.1282], ["O", "4e", 0.313, 0.0744, 0.8067], ["O", "4e", 0.3279, 0.6205, 0.5148], ["O", "4e", 0.4233, 0.1693, 0.4226], ["O", "4e", 0.4501, 0.1416, 0.1408]], "relaxed_in": "r²SCAN", "starting_structure": "a measured one from the Crystallography Open Database"}, "values": {"refractive_index_at_long_wavelengths": 1.75, "electronic_permittivity": 3.07, "refractive_index_at_589_nm": 1.77, "refractive_index_at_589_nm_by_polarisation": {"at 6° from a": 1.75, "along b": 1.77, "nearly perpendicular to the ab plane": 1.78}, "birefringence_at_long_wavelengths": 0.031, "birefringence_at_589_nm": 0.033, "abbe_number": 68, "onset_of_direct_absorption_at_1_per_μm_eV": 6.7, "onset_above_band_gap_eV": 0.22, "onset_of_direct_absorption_at_10_per_μm_eV": 7.15, "direct_absorption_at_589_nm_per_μm": 0, "efficiency_of_an_ideal_solar_cell_0.5_μm_thick_by_direct_absorption_percent": 0.0}, "ground_state": {"method": "r²SCAN", "program": "dft", "energy_above_hull_meV_per_atom": 0, "magnetic_order": "none"}, "notes_on_the_results": {"notes": ["Every transition is moved up by 1.23 eV, which makes the least direct gap 6.52 eV, as in HSE06. The band gap in HSE06 is 6.48 eV, and without phonons nothing is absorbed between the two.", "The transition across r²SCAN's least direct gap, at Γ, is forbidden or nearly so: its Kane energy 2|p|²/m is under 0.01 eV. The first transition at that point whose mean Kane energy is 1 eV or more lies 1.01 eV higher.", "The polarisations' onsets lie close together: their spread, from where one reaches 1 per μm to where all do, is 0.04 eV.", "Up to 14 eV, the mean ε₂, smoothed by 0.1 eV, has a peak of 3.6 at 10.9 eV."]}, "run_times": {"this_property": ["HSE06 single point with band energies (68 atoms, 8 k-points, bands at 5 k-points): 61 s on 16 vCPUs (AMD EPYC).", "r²SCAN single point with independent-particle optics (68 atoms, 36 k-points, 18-point k-mesh for the optics, 423 bands, k·p interpolation between the k-points): 65 s on 16 vCPUs (AMD EPYC).", "r²SCAN single point with independent-particle optics (68 atoms, 36 k-points, 1 k-point for the optics, 158 empty bands): 46 s on 16 vCPUs (AMD EPYC).", "Together these used 46 vCPU-minutes."]}}